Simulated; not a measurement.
{"formula": "Nd3CoAlS7", "space_group": "P6_3", "property": "effective masses", "method": {"name": "r²SCAN without spin–orbit coupling or phonons, as the bare bands' conductivity masses, averaged over each edge's carriers at 300 K", "program": "Our DFT code and BoltzTraP2 26.3.1", "known_error": "We have no test on magnets or on bands as narrow as its electrons' and holes', whose masses depend strongly on the functional, and whose real carriers often hop as small polarons."}, "notes": ["A carrier's mass is the harmonic mean over directions.", "The distance to the next band is the least at one k-point, among the states within 0.1 eV of the edge.", "The masses are averaged over magnetic domains.", "Real 4f levels, which are left out, can lie within the gap, and then take the place of a band edge.", "The moments are held in their order, which a real crystal may have lost at 300 K. Another order, even of nearly the same energy, can halve or double a heavy mass.", "Values are capped at 50 mₑ. A heavier mass is only rough, and the interpolation's noise can make it far too light.", "The remaining notes are on the crystal's structure and ground state.", "Nd is calculated as trivalent, with its 4f electrons held in the core, so their moment and levels are left out. Its PAW file is pslibrary's, regenerated with an added f projector that was set by agreement with VASP.", "r²SCAN can choose the wrong magnetic order, or give one to a crystal that really has none."], "caution": "Some of these results are doubtful; see the notes after them.", "values": {"electron_mass_mₑ": 10, "electron_masses_by_direction_mₑ": {"in the ab plane": "over 50", "along c": 3.6}, "electron_density_of_states_mass_mₑ": 5.5, "effective_density_of_conduction_states_at_300_K_per_cm3": 3.2e+20, "distance_to_the_next_conduction_band_of_its_spin_eV": 0.4, "hole_mass_mₑ": 6.3, "hole_masses_by_direction_mₑ": {"in the ab plane": 17, "along c": 2.8}, "hole_density_of_states_mass_mₑ": 5.2, "effective_density_of_valence_states_at_300_K_per_cm3": 3e+20, "distance_to_the_next_valence_band_of_its_spin_eV": 0.02}, "structure": {"cell": {"a": 9.903, "c": 6.196}, "sites": [["Nd", "6c", 0.153, 0.3765, 0], ["Co", "2a", 0, 0, 0.3145], ["Al", "2b", "1/3", "2/3", 0.4237], ["S", "2b", "1/3", "2/3", 0.7826], ["S", "6c", 0.0961, 0.23, 0.5806], ["S", "6c", 0.095, 0.5719, 0.278]], "relaxed_in": "r²SCAN", "starting_structure": "a calculated one from the Materials Project"}, "ground_state": {"method": "r²SCAN", "program": "our DFT code", "energy_above_hull_meV_per_atom": 12, "magnetic_order_without_4f_moments": "antiferromagnetic", "kind_of_order_is_decided_in_this_method": false}, "notes_on_the_results": {"notes": ["Electrons: 88 mₑ in the ab plane and 3.63 along c, with a harmonic mean of 10.1. Their density-of-states mass, with all bands and valleys, is 5.46 mₑ. At the edge's own wavevector, the next band of its spin lies 0.67 eV higher. Among the states within 0.1 eV of the edge, that vertical distance falls to about 0.40 eV.", "The gap of these bands, 0.79 eV, is well under HSE06's, 2.03, but HSE06 can overstate the gaps of such compounds, so either may be the nearer.", "The magnetic cell is twice as large as the crystal's primitive cell. That folds the bands, so the next band can be the same one, brought from another wavevector.", "The remaining notes are on the crystal's structure and ground state.", "In its magnetic order, a distortion shifts atoms by up to 0.02 Å, which is averaged out in the structure that is given.", "Without a U, the gap in r²SCAN of a compound with moments on an open d shell can be several times too narrow."]}, "run_times": {"this_property": ["Our DFT code, r²SCAN single point with band energies, 7 runs (48 atoms, 48 k-points, spin-polarised): from 2.3 min (bands at 21 k-points) to 8.8 min (bands at 160 k-points) on 16 vCPUs (AMD EPYC), summing to 50 min.", "BoltzTraP2, band interpolation and Boltzmann transport (48 atoms, 18 bands, 303 irreducible k-points): 4 s on 4 vCPUs (Intel Xeon).", "Together these used 13 vCPU-hours."]}}